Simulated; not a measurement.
{"material": "amorphous Al₀.₆Hf₀.₄O₁.₄₆N₀.₁₆ on 4H-SiC", "family": "amorphous insulators on GaN and silicon carbide", "design": {"channel": "4H-SiC", "host": "Al", "guest": "Hf", "share": 0.4, "nitrogen": 0.1}, "what": "one cell of amorphous Al₀.₆Hf₀.₄O₁.₄₆N₀.₁₆", "formula": "Al27Hf18N7O66", "method": "Quenched from the melt with the learned potential PET-MAD, which also gave the vibrations, and relaxed with its cell in r²SCAN (our DFT code). The gap with vibrations is from one snapshot, so its difference from the gap at rest is noisy. A gap is at Γ. It passes over one filled level for every 20 anions, and up to as many empty ones that are spread over fewer than ten atoms. The optical permittivity is from r²SCAN in VASP.", "check_against_measurements": {"summary": "Barriers for holes were compared with 18 photoemission values from three groups, mostly of simple oxides on GaN. A change of insulator within one group's values was 0.63 eV off, against 1.03 eV for predicting no change, but among the metal oxides alone it was hardly better than predicting no change. Barriers for electrons failed the same check (1.6 eV off, no better than no change), and oxynitrides, the interface's own dipole and the other properties are unchecked.", "properties": {"barrier for holes": {"bar": "missed, with an error in a change of 0.63 eV, where 0.5 was allowed and predicting no change gives 1.03", "least_change_taken_as_resolved": "0.65 eV"}}, "failed": {"barrier for electrons": "an error in a change of 1.63 eV, against a bar of 0.50 and 1.60 for predicting no change"}}, "known_limit": "Against 12 measured cases on GaN and SiC, ten of this method's conduction edges were within about 0.8 eV, as often high as low. MgO's was about 3 eV too low, and that of an oxide of Al and Ti 1.5 eV too high. So a change in the barrier for electrons between insulators was no better than predicting none.", "caveats": ["By our own rule, a cell is partly crystallised if its cations' strongest Bragg peak is over half a perfect crystal's. Glassy ones have 0.15 to 0.4 of it, and some lie between.", "The hybrid's gaps of these glasses can miss those of real films by about 2 eV either way. Silica's is 9.9 eV against a measured 8.9 (Afanas'ev and Stesmans, 2000), and MgO's barriers on GaN are 2.3 eV for holes and 0.1 for electrons, against a measured 1.2 and 2.8 (Supardan and colleagues, 2019)."], "quench_ps": 14.7, "partly_crystallised": false, "density_g_cm3": 5.65, "optical_permittivity_zz": 3.405, "gap_ev": {"r2scan": 4.347, "hse06": 5.313, "dielectric_dependent_pbe0": 6.436, "dielectric_dependent_pbe0_with_vibrations": 6.374}, "cations": {"Al": {"anions_around": 4.333, "median_bond_angstrom": 1.798}, "Hf": {"anions_around": 6.167, "median_bond_angstrom": 2.13}}, "largest_force_left_ev_angstrom": 0.043, "structure_from_learned_potential": {"lattice_angstrom": [[11.462, 0.0, 0.0], [0.0, 11.462, 0.0], [0.0, 0.0, 11.462]], "sites_fractional": [["O", 0.421, 0.4849, 0.9036], ["Hf", 0.8565, 0.6862, 0.5485], ["O", 0.9941, 0.5924, 0.1592], ["O", 0.8517, 0.2419, 0.9201], ["O", 0.8889, 0.6937, 0.977], ["N", 0.4749, 0.3136, 0.3135], ["Al", 0.4426, 0.6393, 0.8046], ["Al", 0.994, 0.2927, 0.4162], ["Hf", 0.5899, 0.1914, 0.2383], ["O", 0.3285, 0.1994, 0.4763], ["O", 0.4357, 0.4855, 0.4873], ["Al", 0.6567, 0.6975, 0.7264], ["Al", 0.6223, 0.8369, 0.9843], ["O", 0.9837, 0.3671, 0.7136], ["Al", 0.1535, 0.4149, 0.9751], ["Al", 0.3079, 0.8258, 0.9653], ["Al", 0.363, 0.5684, 0.0228], ["Al", 0.1867, 0.5907, 0.7403], ["Al", 0.5907, 0.4748, 0.9096], ["O", 0.5947, 0.8676, 0.3838], ["O", 0.9208, 0.9999, 0.396], ["O", 0.2281, 0.8352, 0.5187], ["Al", 0.3001, 0.0392, 0.8096], ["O", 0.3386, 0.9395, 0.0764], ["Al", 0.7501, 0.6168, 0.0064], ["O", 0.8199, 0.6774, 0.7243], ["O", 0.7984, 0.7693, 0.3894], ["Al", 0.1597, 0.3055, 0.2437], ["Hf", 0.7628, 0.9376, 0.3491], ["O", 0.5578, 0.7854, 0.1199], ["O", 0.9986, 0.4182, 0.3232], ["O", 0.4205, 0.5684, 0.1624], ["Hf", 0.3412, 0.3295, 0.8231], ["O", 0.7614, 0.9071, 0.9783], ["Hf", 0.8501, 0.8148, 0.8442], ["Al", 0.971, 0.4379, 0.1678], ["O", 0.0586, 0.2023, 0.3121], ["O", 0.1354, 0.024, 0.1182], ["O", 0.7532, 0.4906, 0.9159], ["O", 0.0942, 0.3497, 0.5132], ["Hf", 0.3701, 0.839, 0.6527], ["Al", 0.3084, 0.7665, 0.4044], ["N", 0.6213, 0.2555, 0.5427], ["O", 0.8773, 0.8783, 0.2034], ["O", 0.299, 0.0215, 0.6594], ["N", 0.2022, 0.4413, 0.8061], ["N", 0.3908, 0.1486, 0.8828], ["O", 0.5412, 0.9631, 0.9791], ["O", 0.3237, 0.8876, 0.8272], ["Al", 0.8772, 0.3874, 0.6043], ["Hf", 0.3889, 0.5013, 0.3231], ["O", 0.7253, 0.8806, 0.7328], ["O", 0.9797, 0.9151, 0.8886], ["O", 0.7313, 0.1517, 0.3304], ["O", 0.2119, 0.5507, 0.0277], ["O", 0.6982, 0.0287, 0.517], ["N", 0.4788, 0.0639, 0.33], ["O", 0.8453, 0.3671, 0.1331], ["Hf", 0.8834, 0.3929, 0.8613], ["Al", 0.5756, 0.6363, 0.1726], ["Hf", 0.0068, 0.0491, 0.244], ["O", 0.6697, 0.6909, 0.5629], ["Hf", 0.1084, 0.5278, 0.4293], ["O", 0.5077, 0.9599, 0.6046], ["O", 0.6008, 0.5588, 0.0403], ["Al", 0.2122, 0.8861, 0.1793], ["O", 0.5748, 0.3175, 0.8892], ["O", 0.0952, 0.3581, 0.1179], ["O", 0.7483, 0.6494, 0.1672], ["O", 0.2613, 0.3, 0.9878], ["O", 0.1428, 0.5371, 0.6018], ["O", 0.1093, 0.8976, 0.3011], ["O", 0.6709, 0.9809, 0.1947], ["O", 0.3954, 0.701, 0.9487], ["O", 0.009, 0.4731, 0.9529], ["Al", 0.8008, 0.976, 0.1036], ["Al", 0.6456, 0.9902, 0.6719], ["Al", 0.5735, 0.7202, 0.4459], ["Hf", 0.2881, 0.1338, 0.0425], ["N", 0.8921, 0.0992, 0.1251], ["O", 0.3175, 0.6681, 0.7174], ["Al", 0.0932, 0.9507, 0.9775], ["Hf", 0.4848, 0.9383, 0.1834], ["O", 0.0922, 0.6756, 0.8231], ["Al", 0.7404, 0.1812, 0.4775], ["O", 0.4567, 0.3342, 0.6873], ["Al", 0.2321, 0.137, 0.583], ["O", 0.5117, 0.7666, 0.7374], ["O", 0.2316, 0.4147, 0.3242], ["O", 0.962, 0.8218, 0.5817], ["Al", 0.8235, 0.232, 0.07], ["Hf", 0.0689, 0.9106, 0.4815], ["O", 0.6323, 0.1113, 0.7713], ["Al", 0.5399, 0.9914, 0.4591], ["O", 0.1848, 0.0553, 0.9107], ["N", 0.161, 0.8089, 0.0386], ["Hf", 0.6246, 0.2812, 0.7185], ["O", 0.549, 0.6257, 0.3266], ["O", 0.2258, 0.2494, 0.6893], ["O", 0.3391, 0.846, 0.2721], ["O", 0.5775, 0.5624, 0.7763], ["Hf", 0.8941, 0.7061, 0.2484], ["O", 0.6678, 0.2024, 0.0784], ["O", 0.8691, 0.2652, 0.5023], ["O", 0.2573, 0.625, 0.374], ["Al", 0.1312, 0.3779, 0.667], ["O", 0.1096, 0.0686, 0.5265], ["Hf", 0.0638, 0.6558, 0.9884], ["Al", 0.3693, 0.1849, 0.3276], ["O", 0.6811, 0.7234, 0.901], ["O", 0.8946, 0.5173, 0.5322], ["O", 0.463, 0.1246, 0.1127], ["Hf", 0.463, 0.3209, 0.5075], ["O", 0.9975, 0.6636, 0.3923], ["O", 0.432, 0.7589, 0.4969], ["O", 0.2647, 0.194, 0.2169], ["O", 0.7674, 0.3763, 0.7103], ["Hf", 0.5568, 0.1345, 0.9467]]}, "structure_after_r2scan": {"lattice_angstrom": [[11.638, -0.078, -0.051], [-0.078, 11.26, 0.129], [-0.051, 0.129, 11.43]], "sites_fractional": [["O", 0.4208, 0.4862, 0.9044], ["Hf", 0.8514, 0.6868, 0.5539], ["O", 0.9976, 0.596, 0.1587], ["O", 0.8492, 0.2434, 0.921], ["O", 0.8891, 0.6905, 0.9757], ["N", 0.4704, 0.317, 0.3133], ["Al", 0.4431, 0.64, 0.8075], ["Al", 0.993, 0.2897, 0.4148], ["Hf", 0.5863, 0.1996, 0.237], ["O", 0.3269, 0.196, 0.4726], ["O", 0.433, 0.4854, 0.4879], ["Al", 0.6541, 0.704, 0.7274], ["Al", 0.6229, 0.8363, 0.9881], ["O", 0.9841, 0.364, 0.715], ["Al", 0.1531, 0.4135, 0.9728], ["Al", 0.3093, 0.8267, 0.9664], ["Al", 0.3605, 0.5664, 0.023], ["Al", 0.1872, 0.5908, 0.7393], ["Al", 0.5926, 0.4755, 0.9113], ["O", 0.5972, 0.866, 0.3833], ["O", 0.9235, 0.9961, 0.3931], ["O", 0.228, 0.8336, 0.5194], ["Al", 0.2998, 0.0419, 0.8061], ["O", 0.339, 0.9411, 0.0768], ["Al", 0.7526, 0.611, 0.0122], ["O", 0.8147, 0.6774, 0.7286], ["O", 0.8008, 0.7678, 0.3899], ["Al", 0.1632, 0.3002, 0.2427], ["Hf", 0.764, 0.9391, 0.349], ["O", 0.559, 0.7815, 0.1232], ["O", 0.9959, 0.4207, 0.3236], ["O", 0.4223, 0.5646, 0.1608], ["Hf", 0.3416, 0.3306, 0.822], ["O", 0.7591, 0.9127, 0.9763], ["Hf", 0.8459, 0.8163, 0.8474], ["Al", 0.9751, 0.4388, 0.1669], ["O", 0.0596, 0.2006, 0.3125], ["O", 0.1349, 0.0254, 0.1132], ["O", 0.7527, 0.4899, 0.9142], ["O", 0.089, 0.3476, 0.5148], ["Hf", 0.3695, 0.8416, 0.6527], ["Al", 0.3075, 0.7675, 0.4064], ["N", 0.6176, 0.2552, 0.5432], ["O", 0.8817, 0.8779, 0.1997], ["O", 0.3005, 0.0221, 0.6564], ["N", 0.2001, 0.4383, 0.8069], ["N", 0.3915, 0.1498, 0.8821], ["O", 0.54, 0.9618, 0.9847], ["O", 0.3246, 0.8889, 0.8272], ["Al", 0.8806, 0.3842, 0.6033], ["Hf", 0.3857, 0.5007, 0.3228], ["O", 0.7191, 0.8775, 0.7325], ["O", 0.9793, 0.9132, 0.8909], ["O", 0.7253, 0.1564, 0.3298], ["O", 0.2115, 0.551, 0.026], ["O", 0.6997, 0.0283, 0.5176], ["N", 0.4819, 0.064, 0.3273], ["O", 0.8467, 0.3743, 0.1309], ["Hf", 0.8828, 0.3963, 0.8589], ["Al", 0.5781, 0.6302, 0.1753], ["Hf", 0.0081, 0.0471, 0.2404], ["O", 0.6664, 0.6924, 0.5647], ["Hf", 0.109, 0.5287, 0.428], ["O", 0.5078, 0.9634, 0.6028], ["O", 0.6057, 0.548, 0.0473], ["Al", 0.2131, 0.8856, 0.1789], ["O", 0.5747, 0.3183, 0.8884], ["O", 0.0953, 0.3559, 0.1183], ["O", 0.7508, 0.647, 0.1706], ["O", 0.2631, 0.3018, 0.9895], ["O", 0.1447, 0.5368, 0.6007], ["O", 0.1127, 0.8969, 0.2997], ["O", 0.6742, 0.9778, 0.1936], ["O", 0.3964, 0.7024, 0.951], ["O", 0.01, 0.4725, 0.952], ["Al", 0.8012, 0.9778, 0.1029], ["Al", 0.643, 0.9924, 0.672], ["Al", 0.5693, 0.7175, 0.4475], ["Hf", 0.2897, 0.1329, 0.0411], ["N", 0.8901, 0.104, 0.1295], ["O", 0.3189, 0.6673, 0.7193], ["Al", 0.0956, 0.9512, 0.9737], ["Hf", 0.4874, 0.9367, 0.1826], ["O", 0.0944, 0.6761, 0.8197], ["Al", 0.7362, 0.185, 0.477], ["O", 0.4571, 0.3352, 0.6876], ["Al", 0.2297, 0.1365, 0.579], ["O", 0.5105, 0.7708, 0.7403], ["O", 0.2297, 0.4114, 0.3243], ["O", 0.9608, 0.8199, 0.5862], ["Al", 0.8208, 0.2372, 0.0714], ["Hf", 0.068, 0.9042, 0.4808], ["O", 0.6313, 0.1124, 0.7723], ["Al", 0.5433, 0.9899, 0.457], ["O", 0.1858, 0.0579, 0.9046], ["N", 0.1639, 0.8087, 0.0376], ["Hf", 0.6242, 0.286, 0.7174], ["O", 0.5483, 0.6221, 0.3286], ["O", 0.2275, 0.2489, 0.6858], ["O", 0.3391, 0.8469, 0.2723], ["O", 0.5764, 0.5647, 0.7779], ["Hf", 0.8968, 0.7056, 0.2504], ["O", 0.6682, 0.2059, 0.0787], ["O", 0.8677, 0.2639, 0.5004], ["O", 0.2564, 0.6252, 0.3726], ["Al", 0.1296, 0.3758, 0.6677], ["O", 0.1093, 0.0638, 0.5261], ["Hf", 0.0639, 0.657, 0.9852], ["Al", 0.3706, 0.1814, 0.3263], ["O", 0.6813, 0.7221, 0.9081], ["O", 0.8939, 0.5198, 0.5332], ["O", 0.4642, 0.1298, 0.1106], ["Hf", 0.4598, 0.3187, 0.5088], ["O", 0.0051, 0.6704, 0.3924], ["O", 0.4313, 0.76, 0.4969], ["O", 0.2661, 0.1892, 0.2164], ["O", 0.7699, 0.376, 0.7069], ["Hf", 0.5564, 0.1368, 0.9475]]}, "run_times": ["r²SCAN and HSE06 on the channel's crystal in our DFT code (8 atoms): 8 s on 16 vCPUs (Intel Xeon).", "melt, quench and vibrations of the glass with PET-MAD, 6 runs (118 atoms): 2,426 to 2,753 s each on 4 vCPUs (AMD EPYC).", "r²SCAN relaxation of the glass in our DFT code, 6 runs (118 atoms): 127 to 663 s each on 16 vCPUs (AMD EPYC, Intel Xeon).", "levels of the glass in our DFT code, once with HSE06 and twice with dielectric-dependent PBE0, 6 runs (118 atoms): 351 to 636 s each on 16 vCPUs (AMD EPYC, Intel Xeon).", "melt and quench of the insulator on the channel with PET-MAD, 10 runs (284 atoms): 878 to 2,027 s each on 16 vCPUs (AMD EPYC, Intel Xeon).", "r²SCAN relaxation of the stack in our DFT code, 10 runs (380 atoms): 196 to 618 s each on 16 vCPUs (AMD EPYC, Intel Xeon)."]}